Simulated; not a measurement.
{"formula": "SrCa6Ir", "space_group": "C2/c", "property": "pair of antisites", "of": {"defect": "Ca and Sr on each other's sites", "charge": 0}, "method": {"name": "r²SCAN supercell, relaxed in a fixed cell", "program": "dft", "known_error": "It wasn't checked against measurement; in our tests larger cells changed it by up to 0.52 eV, and may change it by more where the two atoms aren't neighbours or leave their sites."}, "notes": ["Two nearby atoms of unlike elements, from among Ca, Ir and Sr, were exchanged in a supercell of 48 atoms that repeats every 12.5 Å, and all atoms were relaxed in the fixed cell.", "An element's sites are numbered in the order in which the structure lists them.", "The values leave out spin–orbit coupling."], "caution": "The crystal's structure or ground state is in some doubt; see the notes after the results.", "values": {"energy_to_exchange_two_nearby_atoms_eV": 0.07}, "structure": {"cell": {"a": 13.891, "b": 6.966, "c": 13.726, "beta": 102.12}, "sites": [["Sr", "4e", 0, 0.0859, 0.25], ["Ca", "8f", 0.0776, 0.4084, 0.8974], ["Ca", "8f", 0.1506, 0.0748, 0.5371], ["Ca", "8f", 0.2137, 0.4167, 0.1718], ["Ir", "4c", 0.25, 0.25, 0]], "relaxed_in": "r²SCAN", "starting_structure": "a calculated one from the Alexandria database"}, "ground_state": {"method": "r²SCAN", "program": "dft", "energy_above_hull_meV_per_atom": 21, "magnetic_order": "none"}, "notes_on_the_results": {"notes": ["The cheapest pair that stays exchanged is Ca3–Sr (4.07 Å), whose exchange takes 0.07 eV.", "The mean distance to the atoms that were nearest to each site goes from 2.77 to 2.91 Å with Sr on Ca3's site (1 Ir) and from 4.07 to 4.03 Å with Ca on Sr's site (11 Ca and 1 Sr).", "It has a moment of 0.89 μB.", "A learned potential (PET-OMat) gave DFT its first guesses, and found no other low minimum by pushing the atoms around this pair, leaving aside any in which it goes back. Also relaxed: Ca1–Sr (4.09 Å), at the same energy; Ca1–Sr (4.02 Å), 0.01 eV higher; Ca2–Sr (4.06 Å), 0.01 eV higher; Ca2–Sr (4.09 Å), 0.01 eV higher; Ca3–Ir (5.00 Å), 2.83 eV higher. Ca2–Ir (2.75 Å), Ca3–Ir (2.77 Å), Ca1–Ir (2.74 Å), Ca2–Ir (4.96 Å), Ca2–Ir (5.61 Å), Ca1–Ir (5.57 Å) and Ca1–Ir (6.38 Å) don't count, since on relaxing one of the two atoms goes back to its own site, or to another site of its element, or a like atom takes the site that it left. Ca3–Ir (5.00 Å), which is much dearer, fails a check, so its own energy is unsure. Of the 25 atoms over 5.5 Å away, it moves 5 by more than the 0.5 Å that is allowed. The largest such move is Ca's 0.93 Å, so the supercell may be too small for it, or the crystal unstable. Further pairs were relaxed only with that potential, which can't rule out Ir–Sr (5.49 Å) and Ir–Sr (4.93 Å).", "The remaining notes are on the crystal's structure and ground state.", "No moments are counted, by the atomic spheres and the net moment, but the run that gives the ground state's energy is spin-polarised, which the real crystal may not be. Its spin density's absolute value adds up to 0.12 μB per atom. Other results here may be for a state without spin."]}, "run_times": {"this_property": ["The learned potential PET-OMat, relaxations of a supercell with an antisite pair, 2 runs (48 atoms): 45 s (10 defect positions) and 91 s (5 defect positions) on 16 vCPUs (AMD EPYC).", "r²SCAN relaxation in a fixed cell, 28 runs (48 atoms, 8 k-points): from 34 s (3 steps) to 15 min (spin-polarised, 2 steps) on 16 vCPUs, summing to 2.3 h.", "r²SCAN single point, 32 runs: from 70 s (16 atoms, 252 k-points) to 80 min (48 atoms, 84 k-points, spin-polarised) on 16 vCPUs, summing to 8.1 h.", "r²SCAN single point (16 atoms, 24 k-points): 20 s on 4 vCPUs (AMD EPYC).", "r²SCAN single point (48 atoms, 84 k-points, spin-polarised): 22 min on 32 vCPUs (AMD EPYC).", "Together these used 178 vCPU-hours.", "Its runs, timed or not, include those on the perfect crystal."]}}